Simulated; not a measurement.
{"series": "β-Hydride elimination from OiPr in Ta(OiPr)3Z (Z doubly bound), in the gas", "what_changes": "the ligand Z, which stays", "about": "These values are gathered from the members' own records, and the series may have further members that aren't given here. A pair of members is compared in the methods that have both. The methods disagree on it if two put it in opposite orders, each by more than any stated margin, and it's otherwise too close to tell if one is within that margin. Signs are counted likewise. A percentage is null where the mean size is within the margin. Agreement between methods doesn't show that they're right.", "quantities": [{"quantity": "the reaction's enthalpy at 298 K, in kJ/mol", "methods_and_checks": ["Single points, in Gaussian bases, on PBE0-D3(BJ) structures, with shared vibrational and spin–orbit terms. CCSD(T) is in a triple-zeta basis, with MP2's correction to quadruple zeta. A member may never have been made. The check that follows covers only the members that are marked as within it. On 16 measured enthalpies of reductive elimination (of H2, CH4, SiH4 or a halogen, mostly from groups 13 and 14), ωB97M-V is off by a mean of 11 kJ/mol (3.7%), and passes the marks that were set beforehand."], "members": [{"member": "TaO(OiPr)3 (Z = O)", "ωB97M-V": 198.5, "PBE0-D3(BJ)": 203.8, "r²SCAN-D4": 204.0, "ωB97M(2)": 202.0, "CCSD(T)": 208.7}, {"member": "Ta(NEt)(OiPr)3 (Z = NEt, ethylimido)", "ωB97M-V": 195.6, "PBE0-D3(BJ)": 200.9, "r²SCAN-D4": 201.0, "ωB97M(2)": 198.8, "CCSD(T)": 205.5}, {"member": "Ta(NtBu)(OiPr)3 (Z = NtBu, tert-butylimido)", "ωB97M-V": 195.8, "PBE0-D3(BJ)": 200.8, "r²SCAN-D4": 200.4, "ωB97M(2)": 198.0}], "agreement": {"margin": 4.0, "all methods": {"on_each_member's_sign": {"agree": 3, "disagree": 0}, "on_each_pair's_order": {"agree": 0, "disagree": 0, "too_close_to_tell": 3}}, "PBE0-D3(BJ) against ωB97M-V": {"on_each_member's_sign": {"agree": 3, "disagree": 0}, "on_each_pair's_order": {"agree": 0, "disagree": 0, "too_close_to_tell": 3}, "mean_difference": 5.2, "mean_absolute_difference_as_percent_of_the_mean_size": 2.6, "mean_absolute_difference_in_changes_between_members_as_percent_of_their_mean_size": null}, "r²SCAN-D4 against ωB97M-V": {"on_each_member's_sign": {"agree": 3, "disagree": 0}, "on_each_pair's_order": {"agree": 0, "disagree": 0, "too_close_to_tell": 3}, "mean_difference": 5.17, "mean_absolute_difference_as_percent_of_the_mean_size": 2.6, "mean_absolute_difference_in_changes_between_members_as_percent_of_their_mean_size": null}, "ωB97M(2) against ωB97M-V": {"on_each_member's_sign": {"agree": 3, "disagree": 0}, "on_each_pair's_order": {"agree": 0, "disagree": 0, "too_close_to_tell": 3}, "mean_difference": 2.97, "mean_absolute_difference_as_percent_of_the_mean_size": 1.5, "mean_absolute_difference_in_changes_between_members_as_percent_of_their_mean_size": null}, "CCSD(T) against ωB97M-V": {"on_each_member's_sign": {"agree": 2, "disagree": 0}, "on_each_pair's_order": {"agree": 0, "disagree": 0, "too_close_to_tell": 1}, "mean_difference": 10.0, "mean_absolute_difference_as_percent_of_the_mean_size": 5.1, "mean_absolute_difference_in_changes_between_members_as_percent_of_their_mean_size": null}}}, {"quantity": "the saddle point's enthalpy over the separate reactants at 298 K, in kJ/mol", "methods_and_checks": ["Single points, in Gaussian bases, on PBE0-D3(BJ) structures, with shared vibrational and spin–orbit terms. CCSD(T) is in a triple-zeta basis, with MP2's correction to quadruple zeta. A member may never have been made. The check that follows covers only the members that are marked as within it. A check on 9 measured activation energies (of β-hydride elimination from alkyls of B, Al and Ga, and of the decay of SiH4, Si2H6 and GeH4) missed its marks, as only 5 gave a saddle in PBE0. With ωB97M-V added for such saddles, 9 of the same cases give one, and ωB97M-V is off by a mean of 10 kJ/mol (6.3%), and most on Si2H6, whose saddle lies under its products. Its changes between like molecules are 83% off, and too few are clear for a verdict."], "members": [{"member": "TaO(OiPr)3 (Z = O)", "note": "In enthalpy the saddle lies below the separate products, so parting those takes more than this barrier.", "ωB97M-V": 179.8, "PBE0-D3(BJ)": 186.2, "r²SCAN-D4": 179.9, "ωB97M(2)": 182.0, "CCSD(T)": 189.6}, {"member": "Ta(NEt)(OiPr)3 (Z = NEt, ethylimido)", "note": "In enthalpy the saddle lies below the separate products, so parting those takes more than this barrier.", "ωB97M-V": 182.7, "PBE0-D3(BJ)": 189.7, "r²SCAN-D4": 184.0, "ωB97M(2)": 184.1, "CCSD(T)": 191.7}, {"member": "Ta(NtBu)(OiPr)3 (Z = NtBu, tert-butylimido)", "note": "In enthalpy the saddle lies below the separate products, so parting those takes more than this barrier.", "ωB97M-V": 189.6, "PBE0-D3(BJ)": 191.2, "r²SCAN-D4": 183.7, "ωB97M(2)": 186.5}], "agreement": {"margin": 4.0, "all methods": {"on_each_member's_sign": {"agree": 3, "disagree": 0}, "on_each_pair's_order": {"agree": 0, "disagree": 0, "too_close_to_tell": 3}}, "PBE0-D3(BJ) against ωB97M-V": {"on_each_member's_sign": {"agree": 3, "disagree": 0}, "on_each_pair's_order": {"agree": 1, "disagree": 0, "too_close_to_tell": 2}, "mean_difference": 5.0, "mean_absolute_difference_as_percent_of_the_mean_size": 2.7, "mean_absolute_difference_in_changes_between_members_as_percent_of_their_mean_size": 55.1}, "r²SCAN-D4 against ωB97M-V": {"on_each_member's_sign": {"agree": 3, "disagree": 0}, "on_each_pair's_order": {"agree": 0, "disagree": 0, "too_close_to_tell": 3}, "mean_difference": -1.5, "mean_absolute_difference_as_percent_of_the_mean_size": 1.3, "mean_absolute_difference_in_changes_between_members_as_percent_of_their_mean_size": 73.5}, "ωB97M(2) against ωB97M-V": {"on_each_member's_sign": {"agree": 3, "disagree": 0}, "on_each_pair's_order": {"agree": 1, "disagree": 0, "too_close_to_tell": 2}, "mean_difference": 0.167, "mean_absolute_difference_as_percent_of_the_mean_size": 1.2, "mean_absolute_difference_in_changes_between_members_as_percent_of_their_mean_size": 54.1}, "CCSD(T) against ωB97M-V": {"on_each_member's_sign": {"agree": 2, "disagree": 0}, "on_each_pair's_order": {"agree": 0, "disagree": 0, "too_close_to_tell": 1}, "mean_difference": 9.4, "mean_absolute_difference_as_percent_of_the_mean_size": 5.2, "mean_absolute_difference_in_changes_between_members_as_percent_of_their_mean_size": null}}}]}